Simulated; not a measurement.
{"step": "O–H → H on another O, sought towards the channel's middle, in a cell of charge +1", "site": "one of the stack's own O atoms", "place": "3.2 Å into the amorphous Al₂O₃ from interface 2, amorphous In₃GaZn₂O₈ over amorphous Al₂O₃", "stack": "amorphous Al₂O₃ on amorphous In₃GaZn₂O₈", "series": ["a proton's hop in amorphous Al₂O₃, towards the channel's middle, in a stack of amorphous Al₂O₃ on amorphous In₃GaZn₂O₈, by its depth at interface 2, amorphous In₃GaZn₂O₈ over amorphous Al₂O₃"], "model": "The clean cell has 270 atoms and is 11.0 × 11.0 Å in the plane. It repeats 15 Å of amorphous In₃GaZn₂O₈ and 12 Å of amorphous Al₂O₃, with no vacuum. The periodic stack has 15 Å of amorphous In₃GaZn₂O₈ and 12 Å of amorphous Al₂O₃, with two abrupt interfaces and no hydrogen. Both glasses were melted and quenched together, with walls to keep their cations from mixing, on the learned potential NEP89, and then annealed on the learned potential PET-MAD, while a restraint kept the layers from polarising along the normal. This one was chosen from 8 that r²SCAN relaxed, by their energies, gaps, built-in fields and odd coordinations. It was quenched as InGaZnO₄, and In then replaced half of the Ga, evenly in depth and on the sites with more neighbours. r²SCAN aged it by keeping whichever of 882 local disturbances lowered it, and relaxed its atoms and its period at a fixed area. The glass rearranged on that replacement, with atoms moving by up to 2.1 Å, so a site may have other neighbours than in the InGaZnO₄ stack. It is one model of many possible local structures.", "method": "Plane-wave PAW DFT in our DFT code, with waves that fade out about a cutoff of 510 eV and end at 561, the one k-point (¼, ¼, ¼) and 0.01 eV of Gaussian smearing. A model of springs sketched routes for this step, with its possible partners and the sides from which they meet. PET-MAD and another learned potential followed those, and proposed 4 routes. The meta-GGA r²SCAN took a single point at each one's top, and relaxed the ends of each, with all atoms free in a fixed lattice. It ran a climbing-image nudged elastic band of five inner images on 1 of them. The screened hybrid HSE06 then relaxed that route's ends and band again. The values in the double range-separated hybrid HISS are single points on HSE06's structures. A charge's periodic images are removed by this study's own solution of Komsa and Pasquarello's model for layered dielectrics. A band edge is the bulk's in the same functional, lined up by the potential in its layer. Every functional's start, top and end were solved with a search for lower electronic states. This is one step at one site of one model, and another mechanism can be lower. The energies have no vibrations, tunnelling or temperature.", "known_errors": "Against 10 measured activation energies of H₂'s reaction with dangling bonds and of the H's loss, with zero-point terms, HSE06 was 0.35 eV off on average (16% of their size). That missed our marks, but beat predicting no change between like cases. The others' mean misses were: HISS 0.36 eV (17%), r²SCAN 0.39 eV (18%). At the Si and Ge of a channel, its barriers counted from H₂ in the gas were on average 0.33 eV too low (21%), and its energies to free an H atom 0.48 eV too high (18%). Some of the measured barriers count from H₂ dissolved in the oxide, which could move that first error by 0.1 eV (6%) either way. Those are all in Si, SiGe, SiC or SiO₂, and no other material's, passivant's or step's energy was checked. In 162 cases drawn at random, a wider search from another seed found a top over 0.1 eV lower in r²SCAN for 11, by up to 1.05 eV (65% of its barrier). In 124 cases, VASP's r²SCAN barrier on the same structures differed by 0.01 eV on average (0.9%).", "notes": ["In HSE06 and r²SCAN the step between the relaxed ends differs from its name, as O269–H271 also breaks.", "In r²SCAN another route's end, with the products placed otherwise, lies 0.45 eV under this one's, so the barrier from there is that much higher.", "The two paths differ in whether O134–Al179 changes, so some of the functionals' spread may come from that."], "conventions": "The reaction energy is the end's less the start's. Each is this route's own local minimum, with the reactants or the products side by side, and their lowest form can lie well under it. Atoms keep their numbers in the clean stack, but for added ones and the site's own H, which follow those, and z runs across the layers. Each near atom is given in one periodic image, so a bond may cross the cell's edge. An IAO charge is an atom's charge in our DFT code's intrinsic atomic orbitals. This thin cell's gap is wider than the bulk's, so it can hold a carrier on atoms that it would leave in a thick layer.", "bonds_in_HSE06": {"broken": ["In28–O94", "Zn46–O77", "O134–Al171", "Al144–O212", "Al156–O210", "Al165–O222", "O235–H271", "O269–H271"], "formed": ["Zn46–O136", "O89–Al143", "O118–H271", "O134–Al179", "Al144–O235", "Al162–O269", "Al170–O222"]}, "barrier_eV": {"HSE06": 1.07, "HISS": 1.13, "r²SCAN": 1.01}, "reverse_barrier_eV": {"HSE06": 0.94, "HISS": 1.05, "r²SCAN": 0.94}, "reaction_energy_eV": {"HSE06": 0.12, "HISS": 0.09, "r²SCAN": 0.06}, "agreement_of_the_functionals": {"spread_of_the_barrier": "0.12 eV, or 11% of HSE06's barrier", "all_give_the_reaction_energy_one_sign": true}, "paths": {"HSE06": {"distance_along_it_angstrom": [0.0, 1.04, 2.01, 3.54, 4.95, 6.74, 8.33], "uncorrected_energy_eV": [0.0, 0.25, 1.03, 0.86, 0.66, 0.16, 0.07], "lengths_angstrom": {"In28–O94": [2.27, 2.33, 2.36, 2.28, 2.35, 2.47, 3.02], "Zn46–O77": [2.13, 2.15, 2.16, 2.14, 2.1, 2.16, 2.69], "Zn46–O136": [3.03, 2.99, 3.0, 3.12, 3.08, 2.91, 2.15], "O89–Al143": [2.53, 2.55, 2.57, 2.69, 2.8, 2.38, 2.06], "O118–H271": [3.0, 2.91, 2.52, 1.68, 0.97, 1.0, 1.02], "O134–Al171": [2.02, 2.08, 2.13, 2.41, 2.48, 2.46, 2.62], "O134–Al179": [2.41, 2.36, 2.33, 2.15, 2.1, 2.11, 2.06], "Al144–O212": [1.83, 1.84, 2.6, 2.99, 3.05, 2.94, 3.05], "Al144–O235": [3.03, 2.97, 2.13, 1.85, 1.81, 1.82, 1.81], "Al156–O210": [2.12, 2.22, 2.34, 2.42, 2.45, 2.47, 2.56], "Al162–O269": [2.9, 2.53, 2.22, 1.98, 1.99, 2.03, 1.95], "Al165–O222": [2.09, 2.12, 2.15, 2.25, 2.15, 2.23, 2.85], "Al170–O222": [3.17, 3.01, 2.88, 2.83, 2.82, 2.78, 2.26], "O235–H271": [1.05, 1.02, 0.99, 1.0, 1.79, 2.47, 2.49], "O269–H271": [1.36, 1.46, 1.68, 2.65, 2.8, 3.71, 3.68]}}, "r²SCAN": {"distance_along_it_angstrom": [0.0, 1.0, 1.97, 3.36, 4.53, 6.08, 7.49], "uncorrected_energy_eV": [0.0, 0.23, 0.98, 0.83, 0.73, 0.14, 0.01], "lengths_angstrom": {"In28–O94": [2.27, 2.33, 2.35, 2.29, 2.34, 2.52, 2.87], "Zn46–O77": [2.15, 2.16, 2.17, 2.15, 2.1, 2.16, 2.62], "Zn46–O136": [3.01, 2.96, 2.97, 3.08, 3.07, 2.91, 2.2], "O89–Al143": [2.46, 2.48, 2.5, 2.64, 2.72, 2.33, 2.06], "O118–H271": [2.99, 2.92, 2.53, 1.76, 0.98, 1.0, 1.02], "O134–Al171": [2.04, 2.11, 2.19, 2.38, 2.55, 2.54, 2.62], "Al144–O212": [1.83, 1.84, 2.58, 2.95, 3.07, 2.99, 3.05], "Al144–O235": [3.03, 2.98, 2.15, 1.86, 1.79, 1.82, 1.81], "Al156–O210": [2.14, 2.24, 2.38, 2.43, 2.49, 2.51, 2.57], "Al162–O269": [2.89, 2.55, 2.22, 1.99, 1.97, 2.01, 1.95], "Al165–O222": [2.1, 2.15, 2.19, 2.3, 2.29, 2.4, 2.86], "Al170–O222": [3.14, 2.99, 2.83, 2.78, 2.76, 2.68, 2.17], "O235–H271": [1.06, 1.03, 1.0, 0.99, 1.72, 2.42, 2.49], "O269–H271": [1.36, 1.44, 1.66, 2.54, 2.79, 3.63, 3.67]}}}, "hydrogen's_vibrations_in_r²SCAN": {"moving_atoms_with_all_others_held": ["H271"], "harmonic_modes_per_cm": {"start": [1220, 1288, 1999], "top": [951, 1115, 2985], "end": [1098, 1370, 2495]}, "note": "The top's unstable mode needs atoms that are held here, so it isn't among these, and the top's zero-point term keeps a mode too many.", "zero_point_energy_to_add_eV": {"barrier": {"H": 0.034, "D": 0.024}, "reverse_barrier": {"H": 0.005, "D": 0.004}, "reaction_energy": {"H": 0.028, "D": 0.02}}}, "rates": {"about": "Estimates as (kT/h) exp(−barrier/kT), with any zero-point term above, and with no entropy or tunnelling. They are for atoms that already lie as at that end, so the supply of a reactant isn't in them. A barrier under 0.15 eV has none, nor has a path with no top between its ends, or an end that is held or that lies over a dip. The isotope ratio is from the harmonic partition functions of the modes above. An error of 0.1 eV is a factor of 18 at 125 °C, and of 6 at 400 °C.", "forward at 125 °C": {"log10_per_second": {"HSE06": -1.1, "HISS": -1.8, "r²SCAN": -0.3}, "spread_in_decades": 1.5, "rate_over_that_with_D_for_every_moving_H": 0.7}, "forward at 400 °C": {"log10_per_second": {"HSE06": 4.9, "HISS": 4.4, "r²SCAN": 5.3}, "spread_in_decades": 0.9, "rate_over_that_with_D_for_every_moving_H": 0.8}, "reverse at 125 °C": {"log10_per_second": {"HSE06": 1.0, "HISS": -0.4, "r²SCAN": 1.0}, "spread_in_decades": 1.4, "rate_over_that_with_D_for_every_moving_H": 0.9}, "reverse at 400 °C": {"log10_per_second": {"HSE06": 6.1, "HISS": 5.2, "r²SCAN": 6.1}, "spread_in_decades": 0.9, "rate_over_that_with_D_for_every_moving_H": 0.9}}, "electrons_in_HSE06": {"gap of amorphous In₃GaZn₂O₈, eV": 2.26, "start": {"iao_charges": {"H271": 0.37, "O118": -0.88, "O235": -0.82}}, "top": {"iao_charges": {"H271": 0.38, "O118": -0.88, "O235": -0.73}}, "end": {"iao_charges": {"H271": 0.36, "O118": -0.75, "O235": -0.9}}}, "ends_in_HSE06": {"start": [{"atom": "H271", "bonds_angstrom": {"O235": 1.048, "O269": 1.363}, "bond_angles_degrees": [174.7]}, {"atom": "O118", "bonds_angstrom": {"Al191": 1.777, "Al143": 1.875, "In27": 2.127}, "bond_angles_degrees": [95.7, 121.6, 139.5]}, {"atom": "O235", "bonds_angstrom": {"H271": 1.048, "Al191": 1.765, "Al173": 1.771}, "bond_angles_degrees": [108.4, 109.0, 126.3]}], "end": [{"atom": "H271", "bonds_angstrom": {"O118": 1.02}}, {"atom": "O118", "bonds_angstrom": {"H271": 1.02, "Al191": 1.893, "Al143": 2.036, "In27": 2.356}, "bond_angles_degrees": [79.6, 92.7, 101.1, 101.3, 121.9, 144.8]}, {"atom": "O235", "bonds_angstrom": {"Al191": 1.756, "Al173": 1.778, "Al144": 1.805}, "bond_angles_degrees": [114.3, 120.6, 121.0]}]}, "near_atoms_in_HSE06_angstrom": {"start": {"H271": [-0.17, -0.32, -0.41], "O235": [0.73, -0.85, -0.53], "O269": [-1.33, 0.41, -0.39], "Al144": [-1.63, 0.27, -2.07], "Al191": [2.07, 0.25, -0.19], "Al173": [0.52, -2.48, 0.13], "Al170": [-1.97, 0.49, 1.22], "O118": [1.99, 0.26, 1.58], "O124": [-1.11, -2.8, -0.42], "O120": [0.16, -2.76, 1.78], "O223": [-0.42, 1.12, -2.99], "O255": [2.16, 1.38, -1.58], "In27": [0.56, 0.5, 3.14], "O107": [-1.83, -1.29, -2.7], "O86": [3.51, -0.76, -0.1], "Al162": [-2.18, 2.95, -1.47], "O108": [1.88, -3.33, -0.53], "Al143": [3.56, -0.73, 1.84], "O212": [-3.1, 1.35, -2.17], "O136": [2.95, -2.43, 1.95], "O222": [-3.45, 2.85, -0.29], "Al165": [-4.31, 0.99, -0.73], "Zn55": [1.52, -2.94, 3.18], "O116": [1.23, -1.24, 4.34], "O257": [1.82, 2.01, 3.86], "O94": [-1.82, -4.24, 2.64], "O89": [4.61, 1.57, 1.89], "O96": [3.94, -0.04, 3.52], "Al156": [-3.68, 1.9, -4.03], "Zn46": [5.48, -2.82, 3.59], "In28": [-3.67, -5.25, 3.49], "Al171": [-3.31, 0.45, -6.55], "O77": [-4.2, -3.76, 4.98], "O210": [-4.18, 2.05, -6.09], "O134": [-3.53, 1.22, -8.41], "Al179": [5.31, 0.97, -9.45]}, "top, those over 0.1 Å from the start": {"H271": [0.0, 0.0, 0.0], "O235": [0.67, -0.47, -0.56], "O269": [-1.44, 0.78, -0.35], "Al144": [-0.98, 0.03, -1.82], "Al191": [2.21, 0.71, -0.08], "Al173": [0.66, -2.23, 0.16], "Al170": [-2.08, 0.59, 1.27], "O124": [-0.95, -2.6, -0.43], "O120": [0.22, -2.57, 1.78], "O223": [-0.3, 1.14, -2.96], "O255": [2.25, 1.47, -1.71], "O107": [-1.71, -1.28, -2.59], "O86": [3.48, -0.58, -0.08], "Al162": [-2.04, 2.68, -1.33], "O108": [1.9, -3.22, -0.53], "O222": [-3.36, 2.75, -0.14], "Al165": [-4.27, 0.91, -0.78], "O94": [-1.75, -4.19, 2.57], "Al156": [-3.65, 1.87, -3.88]}, "end, those over 0.1 Å from the start": {"H271": [1.26, -0.82, 1.54], "O235": [0.73, -0.82, -0.89], "O269": [-1.35, 0.86, -0.44], "Al144": [-0.7, -0.09, -1.71], "Al191": [2.08, 0.19, -0.38], "Al173": [0.6, -2.36, -0.02], "Al170": [-2.07, 0.89, 1.15], "O118": [1.81, 0.04, 1.48], "O124": [-1.05, -2.79, -0.31], "O120": [0.41, -2.13, 1.68], "O223": [-0.24, 1.11, -2.9], "O255": [2.29, 1.39, -1.63], "In27": [0.35, 0.57, 3.26], "O107": [-1.66, -1.31, -2.47], "Al162": [-1.91, 2.58, -1.19], "Al143": [3.69, -0.67, 1.81], "O212": [-3.29, 1.48, -2.02], "O136": [3.12, -2.5, 2.03], "O222": [-2.87, 2.82, 0.27], "Al165": [-4.35, 0.66, -0.87], "O94": [-1.38, -3.99, 2.48], "O89": [4.43, 1.26, 1.75], "O96": [3.83, -0.07, 3.55], "Al156": [-3.64, 1.84, -3.75], "Zn46": [4.78, -3.05, 3.28], "In28": [-3.88, -5.2, 3.66], "Al171": [-3.3, 0.36, -6.34], "O210": [-4.18, 1.94, -6.25], "O134": [-3.64, 1.28, -8.77], "Al179": [5.44, 1.0, -9.49]}}, "run_times": ["r²SCAN relaxation in our DFT code (270 atoms): 64 s on 16 vCPUs (AMD EPYC).", "r²SCAN single point with a search for lower states in our DFT code, 4 runs (270 to 271 atoms): 129 to 233 s each on 16 vCPUs (AMD EPYC).", "sketches of the reaction's routes from a model of springs: 5 s on 2 vCPUs (AMD EPYC).", "searches for saddles and their ends with a learned potential, and not DFT (271 atoms): 25 s on one shared H100.", "r²SCAN single point in our DFT code, 4 runs (271 atoms): 63 to 73 s each on 16 vCPUs (AMD EPYC, Intel Xeon).", "r²SCAN relaxation of a reaction's end in our DFT code, 8 runs (271 atoms): 131 to 260 s each on 16 vCPUs (AMD EPYC, Intel Xeon).", "search of the reaction's routes with the learned potential PET-MAD (271 atoms): 1,735 s on 16 vCPUs (AMD EPYC).", "r²SCAN elastic band in our DFT code (271 atoms): 1,244 s on 16 vCPUs (AMD EPYC).", "HSE06 relaxation in our DFT code (270 atoms): 32 s on one H200.", "HSE06 single point with a search for lower states in our DFT code (270 atoms): 598 s on 32 vCPUs (AMD EPYC).", "HSE06 relaxation of a reaction's end in our DFT code, 2 runs (271 atoms): 15 to 16 s each on one H200.", "HSE06 elastic band in our DFT code (271 atoms): 117 s on one H200.", "HSE06 single point with a search for lower states in our DFT code, 3 runs (271 atoms): 38 to 39 s each on one H200.", "HISS single point with a search for lower states in our DFT code, 3 runs (271 atoms): 52 to 60 s each on one H200.", "HISS single point with a search for lower states in our DFT code (270 atoms): 909 s on 32 vCPUs (Intel Xeon).", "r²SCAN displacements of hydrogen in our DFT code, 3 runs (271 atoms): 178 to 231 s each on 16 vCPUs (AMD EPYC)."]}